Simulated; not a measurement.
{"material": "amorphous SiO₂/largely crystalline HfO₂ with an oxide layer of 50% Li and 50% Sc", "family": "dipole layers between amorphous silica and largely crystalline hafnia", "design": {"dopant": "Sc", "codopant": "Li", "share": 50}, "added_cations_1e14_per_cm2": {"Li": 3.63, "Sc": 3.63}, "method": "Learned potentials made this structure. NEP89 quenched the two films, and PET-MAD relaxed them, and then, with every mass set to 25 u, melted the middle of the stack at 5000 K, held it at 3200 K for 4.5 ps, cooled it to 1400 K in 9 ps and then to 100 K, and relaxed it. r²SCAN at 500 eV (PAW, Γ point, dipole correction) then relaxed it for up to 12 steps, towards 0.12 eV/Å. Atoms tagged 0 stayed where the potentials put them, and those tagged 2 moved as one body. The undoped stacks' and crystalline oxides' values were calculated beforehand in the DFT code, with the same PAW files. A threshold shift is the vacuum step of a blank, which is the same stack with a layer of HfO₂, less this stack's.", "check_against_measurements": "This method missed its check: for six elements, differences between mean shifts were 0.32 V off, where 0.25 was allowed and predicting no change gives 0.44. That supports a large change's direction, and not its size. The other quantities are unchecked. No measured shift was compared for Li. Measured with Sc alone, in other stacks: −0.05 V for a whole film of its oxide, with fixed charge taken out (Adachi et al., ECS Transactions 11(4), 157, 2007).", "limits": "There is no silicon channel, gate metal or fixed charge, and the layer was put at the interface by hand. The potentials have no explicit long-range electrostatics. PET-MAD's energies favour large dipoles more than r²SCAN's do, so it probably exaggerates differences between layers. The slab's free faces can set its gap. The melt's height is fixed by an assumed volume for each oxide, which the added thickness mostly repeats.", "note": "This is one small glass. Its step scatters from glass to glass by 0.6 to 1.2 V, depending on the layer, so only the mean of many is a prediction. A state's shares are as the DFT code divides it among the atoms, and another division would give other shares.", "zero_of_the_shifts": "The blank only adds HfO₂ to HfO₂, which should shift nothing, yet its vacuum step lies 0.26 ± 0.05 V from that of the stack with no layer, for an unknown cause. So the zero of these shifts is unsure by about that much, and those from the blank were mostly more negative than the measured ones.", "threshold_shift_of_all_cells_V": {"mean": -0.654, "standard_error": 0.082, "cells": 128, "mean_from_the_stack_with_no_layer": -0.389}, "r2SCAN": {"vacuum_step_hafnia_less_silica_eV": -0.756, "slab_gap_eV": 4.424, "highest_filled_state_shares": {"O": 0.94, "Si": 0.02, "Hf": 0.01, "Li": 0.02, "Sc": 0.01}, "lowest_empty_state_shares": {"O": 0.41, "Si": 0.0, "Hf": 0.59, "Li": 0.0, "Sc": 0.0}, "threshold_shift_V": -0.415, "largest_force_left_eV_per_angstrom": 0.11, "dopants": {"Li": {"effective_coordination_number": 3.08, "oxygen_bond_angstrom": 1.983, "share_of_its_oxygens_on_Si": 0.75, "share_of_its_oxygens_on_Hf": 0.42}, "Sc": {"effective_coordination_number": 4.33, "oxygen_bond_angstrom": 2.037, "share_of_its_oxygens_on_Si": 0.57, "share_of_its_oxygens_on_Hf": 0.36}}, "Si_O_Si_bridges": 40, "oxygens_on_one_Si": 16, "O_O_bonds": 0}, "structure_from_the_learned_potentials": {"cell_angstrom": [10.5, 10.5, 27.0], "elements": "O O O O O Si Si O O O O O O O Si O O Si O O O Si Si Si Si O O Si O O O Si O Si O O O O O O O Si O O O Si O Si O O Si Si O O Si O Si O O Si Si O O O Si O Si O O Si O Si Hf Hf Hf Hf Hf O O O O Hf O O Hf O Hf Hf Hf O O O O Hf O Hf O O O O O O O O O O O O O O O Hf Hf O Hf O Hf O O O Hf O Hf O O O O Hf O Hf O Hf Hf Hf O O O O O O O O O Hf Li O O O O O Sc O Sc Sc Sc Li O O Li Li", "tags": "1110111100111110000111101000101100000110110110000100000100101100011000012121212121222121221112221112222122112112122122121111221111112122122122111111111111111111", "positions_angstrom": [[0.847, 6.617, 13.687], [2.734, 6.965, 11.544], [2.241, 4.814, 9.803], [6.349, 4.383, 5.507], [6.907, 8.756, 9.257], [2.283, 6.383, 13.044], [0.49, 1.605, 14.748], [3.312, 6.884, 14.24], [3.03, 7.819, 5.859], [0.044, 4.913, 8.237], [10.363, 0.444, 9.497], [7.789, 7.767, 11.751], [10.06, 4.264, 12.748], [7.321, 5.037, 11.176], [4.132, 8.328, 14.495], [4.617, 9.996, 6.028], [5.6, 1.878, 5.513], [1.66, 4.864, 8.294], [2.139, 3.711, 7.261], [1.905, 2.37, 14.348], [10.323, 0.57, 13.733], [5.936, 2.038, 14.307], [2.529, 9.733, 8.687], [7.954, 4.515, 5.771], [6.231, 5.043, 10.008], [3.749, 8.804, 8.208], [10.024, 2.492, 7.193], [2.183, 3.877, 5.64], [6.306, 3.383, 9.607], [4.959, 3.397, 7.586], [3.161, 9.616, 14.501], [3.16, 5.453, 10.978], [3.728, 3.622, 5.211], [8.817, 10.15, 5.907], [9.662, 0.844, 5.176], [1.021, 2.878, 5.045], [1.15, 9.013, 8.206], [4.618, 2.954, 14.6], [6.436, 6.21, 8.865], [2.187, 6.271, 7.698], [2.642, 4.826, 12.464], [2.632, 1.351, 9.7], [5.723, 0.973, 7.986], [9.403, 8.64, 9.778], [2.464, 0.808, 8.143], [6.803, 7.678, 8.058], [1.872, 5.429, 5.232], [10.202, 9.527, 8.69], [5.679, 7.827, 6.889], [4.048, 2.125, 9.8], [5.149, 3.364, 5.959], [10.038, 2.383, 5.565], [9.385, 9.998, 7.408], [8.171, 4.303, 7.387], [5.798, 0.552, 6.404], [1.407, 2.187, 10.428], [9.48, 3.697, 8.135], [8.848, 3.365, 5.025], [9.441, 1.828, 11.658], [4.233, 8.568, 6.694], [7.948, 8.845, 10.572], [9.403, 3.044, 9.606], [7.244, 10.468, 6.024], [8.555, 5.945, 5.255], [9.135, 7.288, 5.974], [2.701, 10.272, 10.248], [5.311, 2.393, 8.779], [8.223, 7.359, 7.333], [0.26, 7.228, 6.152], [1.817, 6.752, 6.187], [8.934, 8.699, 5.172], [10.271, 1.809, 10.302], [1.208, 1.182, 21.539], [5.558, 4.598, 17.86], [3.802, 2.933, 20.454], [0.23, 8.131, 17.907], [9.05, 6.433, 20.431], [4.139, 2.978, 18.191], [2.686, 4.681, 20.158], [4.244, 8.139, 16.175], [7.931, 4.684, 20.146], [3.087, 3.128, 16.013], [5.173, 2.937, 21.927], [7.615, 9.927, 21.964], [6.467, 1.181, 21.55], [9.325, 9.784, 18.296], [3.803, 6.434, 20.451], [8.2, 2.966, 16.56], [9.048, 9.932, 20.43], [2.359, 2.93, 21.975], [9.42, 2.94, 18.278], [1.634, 4.825, 15.962], [8.48, 6.294, 14.56], [6.468, 4.682, 21.547], [10.417, 2.932, 21.906], [1.212, 4.68, 21.541], [4.152, 4.849, 16.397], [7.352, 2.544, 13.51], [8.043, 9.616, 14.358], [5.212, 1.189, 19.968], [5.213, 8.183, 19.967], [7.616, 6.433, 21.962], [2.358, 6.433, 21.968], [4.071, 9.857, 18.244], [7.932, 8.182, 20.143], [10.46, 1.186, 19.949], [6.7, 2.824, 18.087], [1.435, 2.768, 17.575], [10.46, 8.187, 19.951], [6.566, 6.41, 18.138], [3.791, 1.169, 16.387], [6.469, 8.18, 21.546], [8.08, 6.374, 16.663], [7.616, 2.934, 21.964], [1.211, 8.184, 21.538], [4.022, 6.596, 18.289], [3.801, 9.936, 20.45], [5.172, 9.936, 21.922], [9.496, 8.153, 16.291], [2.357, 9.933, 21.971], [2.718, 9.924, 16.628], [9.296, 6.556, 18.335], [5.374, 1.267, 17.759], [6.551, 10.028, 17.712], [10.418, 6.434, 21.905], [5.172, 6.434, 21.927], [8.953, 1.036, 16.607], [5.522, 8.164, 17.845], [1.648, 8.13, 16.324], [2.812, 6.416, 16.638], [5.478, 0.76, 13.472], [0.418, 4.501, 17.834], [9.049, 2.933, 20.431], [0.103, 1.086, 17.842], [2.684, 1.185, 20.156], [10.46, 4.681, 19.953], [5.44, 8.314, 13.596], [2.687, 8.186, 20.157], [5.21, 4.687, 19.968], [1.361, 9.942, 18.159], [10.416, 9.938, 21.904], [7.931, 1.182, 20.152], [1.04, 0.637, 16.01], [8.133, 9.698, 16.421], [3.622, 0.918, 13.98], [1.374, 6.306, 18.081], [9.475, 4.794, 16.48], [9.947, 2.815, 15.156], [6.54, 1.686, 15.839], [7.653, 10.246, 11.353], [7.421, 7.784, 13.679], [6.883, 7.998, 16.209], [8.431, 0.626, 13.025], [8.405, 3.649, 12.017], [10.18, 5.074, 14.484], [5.749, 9.916, 12.324], [4.7, 5.274, 10.606], [6.968, 4.634, 16.343], [1.366, 3.373, 12.621], [0.362, 8.204, 14.8]]}, "structure_after_r2SCAN": {"cell_angstrom": [10.5, 10.5, 27.0], "elements": "O O O O O Si Si O O O O O O O Si O O Si O O O Si Si Si Si O O Si O O O Si O Si O O O O O O O Si O O O Si O Si O O Si Si O O Si O Si O O Si Si O O O Si O Si O O Si O Si Hf Hf Hf Hf Hf O O O O Hf O O Hf O Hf Hf Hf O O O O Hf O Hf O O O O O O O O O O O O O O O Hf Hf O Hf O Hf O O O Hf O Hf O O O O Hf O Hf O Hf Hf Hf O O O O O O O O O Hf Li O O O O O Sc O Sc Sc Sc Li O O Li Li", "tags": "1110111100111110000111101000101100000110110110000100000100101100011000012121212121222121221112221112222122112112122122121111221111112122122122111111111111111111", "positions_angstrom": [[1.03, 6.573, 13.495], [2.886, 6.872, 11.376], [2.305, 4.721, 9.748], [6.349, 4.383, 5.507], [6.93, 8.771, 9.225], [2.447, 6.284, 12.863], [0.777, 1.296, 14.382], [3.55, 6.682, 14.012], [3.03, 7.819, 5.859], [0.044, 4.913, 8.237], [10.387, 0.425, 9.491], [7.851, 7.628, 11.579], [10.326, 4.186, 12.457], [7.44, 4.977, 11.096], [4.364, 8.134, 14.211], [4.617, 9.996, 6.028], [5.6, 1.878, 5.513], [1.66, 4.864, 8.294], [2.139, 3.711, 7.261], [2.175, 2.075, 13.974], [10.619, 0.2, 13.413], [6.147, 1.843, 14.061], [2.526, 9.728, 8.684], [7.954, 4.515, 5.771], [6.349, 4.988, 9.94], [3.749, 8.804, 8.208], [10.024, 2.492, 7.193], [2.183, 3.877, 5.64], [6.426, 3.33, 9.53], [4.959, 3.397, 7.586], [3.383, 9.402, 14.178], [3.288, 5.346, 10.861], [3.728, 3.622, 5.211], [8.817, 10.15, 5.907], [9.662, 0.844, 5.176], [1.021, 2.878, 5.045], [1.15, 9.013, 8.206], [4.844, 2.762, 14.314], [6.481, 6.199, 8.836], [2.187, 6.271, 7.698], [2.789, 4.72, 12.336], [2.694, 1.34, 9.679], [5.723, 0.973, 7.986], [9.466, 8.542, 9.703], [2.505, 0.801, 8.126], [6.803, 7.678, 8.058], [1.872, 5.429, 5.232], [10.202, 9.527, 8.69], [5.679, 7.827, 6.889], [4.099, 2.125, 9.802], [5.149, 3.364, 5.959], [10.038, 2.383, 5.565], [9.385, 9.998, 7.408], [8.171, 4.303, 7.387], [5.798, 0.552, 6.404], [1.461, 2.181, 10.379], [9.48, 3.697, 8.135], [8.848, 3.365, 5.025], [9.559, 1.796, 11.646], [4.233, 8.568, 6.694], [8.034, 8.765, 10.488], [9.434, 3.019, 9.597], [7.244, 10.468, 6.024], [8.555, 5.945, 5.255], [9.135, 7.288, 5.974], [2.724, 10.27, 10.239], [5.35, 2.389, 8.767], [8.223, 7.359, 7.333], [0.26, 7.228, 6.152], [1.817, 6.752, 6.187], [8.934, 8.699, 5.172], [10.333, 1.797, 10.272], [1.543, 0.898, 21.193], [5.85, 4.304, 17.526], [4.138, 2.648, 20.108], [0.532, 7.86, 17.56], [9.386, 6.148, 20.085], [4.448, 2.693, 17.879], [3.021, 4.397, 19.812], [4.518, 7.946, 15.868], [8.266, 4.399, 19.8], [3.32, 2.875, 15.681], [5.508, 2.652, 21.581], [7.95, 9.642, 21.618], [6.802, 0.897, 21.204], [9.634, 9.507, 17.95], [4.138, 6.15, 20.105], [8.464, 2.678, 16.185], [9.384, 9.648, 20.084], [2.695, 2.646, 21.629], [9.716, 2.661, 17.918], [1.877, 4.591, 15.584], [8.698, 5.976, 14.243], [6.803, 4.398, 21.201], [10.753, 2.648, 21.56], [1.547, 4.396, 21.195], [4.386, 4.577, 16.118], [7.579, 2.445, 13.422], [8.273, 9.38, 14.109], [5.548, 0.904, 19.622], [5.548, 7.898, 19.621], [7.952, 6.148, 21.616], [2.693, 6.148, 21.622], [4.378, 9.597, 17.923], [8.267, 7.898, 19.797], [10.795, 0.902, 19.603], [7.006, 2.546, 17.756], [1.716, 2.52, 17.221], [10.796, 7.902, 19.605], [6.867, 6.124, 17.808], [4.05, 0.926, 16.072], [6.804, 7.896, 21.2], [8.354, 6.071, 16.344], [7.951, 2.649, 21.618], [1.547, 7.899, 21.192], [4.326, 6.355, 17.944], [4.136, 9.651, 20.104], [5.507, 9.651, 21.576], [9.772, 7.862, 15.957], [2.692, 9.649, 21.625], [3.006, 9.687, 16.333], [9.624, 6.24, 17.982], [5.659, 0.987, 17.431], [6.842, 9.73, 17.408], [10.754, 6.149, 21.559], [5.507, 6.15, 21.581], [9.204, 0.753, 16.264], [5.812, 7.881, 17.516], [1.934, 7.895, 16.017], [3.091, 6.167, 16.313], [5.721, 0.606, 13.162], [0.685, 4.245, 17.49], [9.384, 2.649, 20.085], [0.38, 0.83, 17.492], [3.02, 0.9, 19.81], [10.795, 4.396, 19.607], [5.66, 8.112, 13.316], [3.022, 7.902, 19.811], [5.546, 4.403, 19.622], [1.651, 9.698, 17.841], [10.751, 9.654, 21.558], [8.266, 0.898, 19.806], [1.309, 0.371, 15.678], [8.413, 9.41, 16.147], [3.834, 0.696, 13.601], [1.676, 6.032, 17.744], [9.736, 4.488, 16.131], [10.21, 2.487, 14.766], [6.741, 1.392, 15.561], [7.84, 10.165, 11.261], [7.621, 7.538, 13.516], [7.155, 7.697, 15.86], [8.659, 0.479, 12.92], [8.563, 3.621, 11.955], [10.488, 4.914, 14.21], [6.026, 9.685, 12.159], [4.81, 5.142, 10.5], [7.227, 4.348, 16.002], [1.566, 3.208, 12.338], [0.63, 8.211, 14.47]]}, "run_times": ["melt and quench of 2 cells with the learned potential PET-MAD, 64 runs (160 atoms): 2,253 to 5,041 s each on 4 vCPUs (AMD EPYC, Intel Xeon).", "r²SCAN relaxation, 128 runs (160 atoms): 98 to 742 s each on 16 vCPUs (AMD EPYC, Intel Xeon).", "HSE06 single point, 4 runs (160 atoms): 437 to 565 s each on 16 vCPUs (AMD EPYC)."]}